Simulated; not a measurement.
{"formula": "RbNaTlF3", "space_group": "P2_1/m", "property": "spin–orbit splittings at the band edges", "method": {"name": "r²SCAN with spin–orbit coupling", "program": "dft", "known_error": "In our tests on 11 semiconductors with no atom heavier than tellurium, r²SCAN's split-off energies were typically 5% under the measured ones (in Carrier and Wei, arXiv:cond-mat/0403409), while its gaps are usually too narrow, and its spin splittings have had only one test against measurement (Sakano et al., arXiv:1205.3005)."}, "notes": ["The bands, and so the gap, were made self-consistent with spin–orbit coupling, with no atom moved.", "The crystal has an inversion, which with time reversal keeps every level twofold, so no band's spins are split.", "Coordinates of k are in the reciprocal axes of the conventional cell.", "The remaining notes are on the crystal's structure and ground state.", "Without spin–orbit coupling, the gap in r²SCAN of a halide of Tl or Pb is typically about 10% too narrow.", "With spin–orbit coupling a gap in r²SCAN is usually too narrow, so it needn't be nearer the real one than the gap without."], "values": {"r²SCAN_gap_without_the_coupling_eV": 3.35, "r²SCAN_gap_with_the_coupling_eV": 3.19, "valence_top_at": "near k = (0, 0.43, 0)", "conduction_bottom_at": "near k = (0.5, 0.49, 0)", "valence_spin_splitting_meV": 0, "valence_spin_splitting_coefficient_α_eV_Å": 0, "conduction_spin_splitting_meV": 0, "conduction_spin_splitting_coefficient_α_eV_Å": 0}, "structure": {"cell": {"a": 7.231, "b": 3.493, "c": 9.989, "beta": 106.72}, "sites": [["Rb", "2e", 0.1814, 0.25, 0.1779], ["Na", "2e", 0.6685, 0.25, 0.0933], ["Tl", "2e", 0.317, 0.25, 0.592], ["F", "2e", 0.1282, 0.25, 0.8902], ["F", "2e", 0.5224, 0.25, 0.8598], ["F", "2e", 0.6525, 0.25, 0.5876]], "relaxed_in": "r²SCAN", "starting_structure": "a calculated one from the Alexandria database"}, "ground_state": {"method": "r²SCAN", "program": "dft", "energy_above_hull_meV_per_atom": 59, "magnetic_order": "none"}, "notes_on_the_results": {"notes": ["Without the coupling, neither edge is a threefold level that lies clear of the other bands, so no split-off energy is given."]}, "run_times": {"this_property": ["r²SCAN+SOC single point with band energies (12 atoms, 48 k-points, with a search for the band edges over many further k-points): 14 s on 16 vCPUs (Intel Xeon)."]}}